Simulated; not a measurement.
{"material": "amorphous SiO₂/largely crystalline HfO₂ with an oxide layer of 75% La and 25% Sn", "family": "dipole layers between amorphous silica and largely crystalline hafnia", "design": {"dopant": "Sn", "codopant": "La", "share": 75}, "added_cations_1e14_per_cm2": {"La": 5.44, "Sn": 1.81}, "method": "Learned potentials made this structure. NEP89 quenched the two films, and PET-MAD relaxed them, and then, with every mass set to 25 u, melted the middle of the stack at 5000 K, held it at 3200 K for 4.5 ps, cooled it to 1400 K in 9 ps and then to 100 K, and relaxed it. r²SCAN at 500 eV (PAW, Γ point, dipole correction) then relaxed it for up to 12 steps, towards 0.12 eV/Å. Atoms tagged 0 stayed where the potentials put them, and those tagged 2 moved as one body. The undoped stacks' and crystalline oxides' values were calculated beforehand in the DFT code, with the same PAW files. A threshold shift is the vacuum step of a blank, which is the same stack with a layer of HfO₂, less this stack's.", "check_against_measurements": "This method missed its check: for six elements, differences between mean shifts were 0.32 V off, where 0.25 was allowed and predicting no change gives 0.44. That supports a large change's direction, and not its size. The other quantities are unchecked. No measured shift was compared for Sn.", "limits": "There is no silicon channel, gate metal or fixed charge, and the layer was put at the interface by hand. The potentials have no explicit long-range electrostatics. PET-MAD's energies favour large dipoles more than r²SCAN's do, so it probably exaggerates differences between layers. The slab's free faces can set its gap. The melt's height is fixed by an assumed volume for each oxide, which the added thickness mostly repeats.", "note": "This is one small glass. Its step scatters from glass to glass by 0.6 to 1.2 V, depending on the layer, so only the mean of many is a prediction. A state's shares are as the DFT code divides it among the atoms, and another division would give other shares.", "zero_of_the_shifts": "The blank only adds HfO₂ to HfO₂, which should shift nothing, yet its vacuum step lies 0.26 ± 0.05 V from that of the stack with no layer, for an unknown cause. So the zero of these shifts is unsure by about that much, and those from the blank were mostly more negative than the measured ones.", "threshold_shift_of_all_cells_V": {"mean": -0.511, "standard_error": 0.065, "cells": 123, "mean_from_the_stack_with_no_layer": -0.237}, "r2SCAN": {"vacuum_step_hafnia_less_silica_eV": -0.561, "slab_gap_eV": 3.356, "highest_filled_state_shares": {"Si": 0.0, "O": 0.96, "Hf": 0.04, "La": 0.0, "Sn": 0.0}, "lowest_empty_state_shares": {"Si": 0.04, "O": 0.58, "Hf": 0.02, "La": 0.09, "Sn": 0.27}, "threshold_shift_V": -1.841, "largest_force_left_eV_per_angstrom": 0.083, "dopants": {"La": {"effective_coordination_number": 4.9, "oxygen_bond_angstrom": 2.407, "share_of_its_oxygens_on_Si": 0.52, "share_of_its_oxygens_on_Hf": 0.48}, "Sn": {"effective_coordination_number": 4.72, "oxygen_bond_angstrom": 2.022, "share_of_its_oxygens_on_Si": 0.5, "share_of_its_oxygens_on_Hf": 0.5}}, "Si_O_Si_bridges": 38, "oxygens_on_one_Si": 20, "O_O_bonds": 0}, "structure_from_the_learned_potentials": {"cell_angstrom": [10.5, 10.5, 30.0], "elements": "Si O O O O O Si Si Si O O Si O O O O Si O Si O O Si Si O O O Si O O Si O O Si Si O Si O Si O O Si Si Si O O O O O Si O O O O O O O O O Si O O O Si O Si O Si O O O Si O Hf Hf Hf O O O O O O O O O O O O Hf Hf Hf O O Hf Hf Hf O Hf Hf O Hf Hf O O O O O Hf O O O Hf Hf O Hf O O O Hf O Hf O O O O O O O O Hf O O O O O O Hf Hf Hf O Hf O O O O La O La O O O La La La O O O Sn O O Sn O O O O La", "tags": "111000101110100101011000000101000111100011001001010100101011011010010101222211222112211111121122212121211122111121112212211112222212212122211122111111111111111111111", "positions_angstrom": [[9.533, 5.807, 11.507], [8.888, 5.383, 10.099], [1.026, 8.478, 13.655], [1.648, 9.165, 5.832], [3.771, 7.743, 5.454], [7.476, 1.032, 6.095], [9.985, 0.551, 19.484], [8.667, 5.42, 8.508], [7.471, 4.286, 13.005], [7.689, 6.096, 18.241], [0.51, 0.432, 12.91], [5.131, 8.196, 6.241], [9.345, 4.528, 20.065], [7.151, 5.95, 8.388], [3.136, 3.356, 7.397], [2.409, 9.642, 11.601], [9.757, 3.975, 6.486], [8.987, 4.7, 12.602], [4.71, 3.02, 7.369], [6.93, 1.852, 16.032], [1.903, 4.281, 9.593], [0.182, 9.459, 6.448], [2.316, 7.725, 6.15], [6.136, 0.165, 8.117], [9.752, 8.157, 6.111], [8.655, 4.036, 7.674], [6.038, 0.501, 6.557], [5.035, 9.209, 11.841], [9.465, 2.635, 5.68], [1.991, 4.968, 11.095], [4.958, 1.707, 6.431], [1.26, 6.576, 5.731], [10.224, 6.617, 6.296], [3.805, 9.395, 10.823], [4.083, 1.465, 16.03], [10.077, 1.015, 11.699], [6.313, 5.346, 12.64], [5.891, 5.716, 7.399], [1.317, 1.88, 8.699], [0.708, 3.971, 7.203], [5.405, 1.025, 9.317], [4.902, 8.442, 15.876], [0.189, 0.71, 8.858], [9.818, 6.382, 7.867], [2.795, 10.383, 14.088], [0.458, 9.828, 8.024], [9.933, 0.17, 5.732], [6.348, 1.188, 10.595], [9.016, 1.282, 6.448], [2.208, 3.847, 12.253], [6.062, 6.858, 6.225], [10.477, 0.229, 10.348], [9.345, 1.273, 8.069], [4.539, 5.926, 8.291], [3.632, 8.01, 10.003], [2.402, 7.455, 7.76], [9.016, 7.166, 12.219], [9.585, 5.311, 5.558], [8.193, 2.802, 15.544], [3.434, 5.682, 11.133], [4.741, 8.423, 7.812], [8.519, 0.557, 11.961], [1.695, 9.806, 13.058], [5.104, 2.772, 8.914], [7.136, 1.354, 11.988], [5.697, 9.625, 5.735], [1.774, 3.389, 8.268], [0.637, 5.815, 11.371], [5.662, 4.224, 6.799], [7.501, 3.935, 14.567], [3.788, 7.325, 8.567], [4.085, 0.233, 9.835], [4.443, 4.59, 24.106], [7.943, 9.842, 24.124], [6.193, 1.925, 23.009], [7.943, 0.81, 22.732], [2.682, 7.224, 20.862], [5.648, 9.72, 15.0], [6.195, 8.548, 24.494], [4.444, 3.337, 22.521], [7.947, 8.591, 22.539], [8.948, 1.662, 14.619], [4.13, 4.57, 19.514], [6.191, 5.737, 24.539], [6.19, 0.491, 24.546], [7.124, 2.978, 12.09], [5.823, 9.931, 20.168], [2.666, 6.138, 18.976], [4.505, 8.469, 20.366], [8.03, 8.009, 17.252], [6.449, 7.47, 20.928], [4.443, 0.809, 22.724], [7.733, 0.005, 14.934], [0.702, 3.288, 20.368], [4.443, 9.844, 24.121], [0.943, 0.811, 22.725], [0.943, 4.591, 24.112], [8.184, 6.323, 20.227], [4.445, 8.589, 22.538], [5.361, 2.49, 17.175], [7.942, 4.589, 24.11], [0.338, 9.885, 18.623], [2.693, 0.494, 24.542], [8.34, 0.791, 19.348], [6.189, 2.089, 20.954], [1.464, 4.526, 19.062], [2.695, 7.18, 23.019], [9.69, 3.298, 24.485], [9.593, 2.149, 20.984], [8.125, 9.888, 16.696], [5.822, 5.316, 18.539], [0.885, 8.548, 20.241], [9.696, 8.55, 24.495], [7.711, 9.619, 20.595], [9.896, 10.032, 20.816], [8.262, 8.771, 14.104], [7.944, 6.065, 22.726], [9.692, 1.928, 23.014], [4.554, 7.398, 14.656], [9.695, 7.181, 23.02], [2.695, 5.738, 24.539], [2.594, 6.03, 16.981], [6.651, 3.252, 18.542], [9.813, 7.238, 20.977], [2.556, 2.315, 20.884], [2.694, 3.298, 24.477], [0.938, 3.338, 22.528], [9.694, 0.493, 24.546], [2.693, 1.927, 23.008], [7.943, 3.338, 22.524], [5.067, 4.419, 16.806], [9.693, 5.738, 24.54], [0.945, 6.062, 22.725], [4.63, 7.004, 18.925], [0.944, 8.588, 22.538], [7.848, 3.058, 20.238], [0.943, 9.844, 24.12], [6.194, 7.18, 23.018], [6.192, 3.296, 24.479], [4.39, 2.833, 20.358], [6.736, 4.86, 20.386], [8.261, 8.334, 19.221], [4.444, 6.063, 22.721], [2.693, 8.55, 24.492], [0.445, 3.347, 13.761], [1.729, 3.763, 15.601], [2.538, 0.202, 17.818], [9.195, 3.526, 16.514], [0.973, 7.212, 18.786], [9.446, 7.234, 16.103], [4.644, 3.805, 11.486], [3.406, 5.124, 15.176], [0.243, 5.217, 16.921], [4.402, 2.575, 13.285], [6.179, 7.727, 16.615], [3.78, 9.059, 16.811], [4.499, 0.847, 14.206], [6.419, 0.73, 13.297], [10.215, 2.569, 11.653], [9.911, 7.45, 14.112], [4.232, 1.752, 18.665], [2.819, 9.513, 19.792], [0.341, 5.713, 14.43], [0.482, 1.798, 19.011], [6.251, 7.789, 13.036]]}, "structure_after_r2SCAN": {"cell_angstrom": [10.5, 10.5, 30.0], "elements": "Si O O O O O Si Si Si O O Si O O O O Si O Si O O Si Si O O O Si O O Si O O Si Si O Si O Si O O Si Si Si O O O O O Si O O O O O O O O O Si O O O Si O Si O Si O O O Si O Hf Hf Hf O O O O O O O O O O O O Hf Hf Hf O O Hf Hf Hf O Hf Hf O Hf Hf O O O O O Hf O O O Hf Hf O Hf O O O Hf O Hf O O O O O O O O Hf O O O O O O Hf Hf Hf O Hf O O O O La O La O O O La La La O O O Sn O O Sn O O O O La", "tags": "111000101110100101011000000101000111100011001001010100101011011010010101222211222112211111121122212121211122111121112212211112222212212122211122111111111111111111111", "positions_angstrom": [[9.632, 5.838, 11.517], [8.944, 5.424, 10.106], [1.22, 8.737, 13.847], [1.648, 9.165, 5.832], [3.771, 7.743, 5.454], [7.476, 1.032, 6.095], [10.484, 0.588, 19.625], [8.667, 5.42, 8.508], [7.565, 4.345, 13.042], [8.146, 6.214, 18.372], [0.719, 0.602, 12.881], [5.131, 8.196, 6.241], [9.842, 4.614, 20.214], [7.151, 5.95, 8.388], [3.136, 3.356, 7.397], [2.608, 9.671, 11.716], [9.757, 3.975, 6.486], [9.067, 4.782, 12.648], [4.71, 3.02, 7.369], [7.362, 1.925, 16.164], [1.878, 4.346, 9.525], [0.182, 9.459, 6.448], [2.316, 7.725, 6.15], [6.136, 0.165, 8.117], [9.752, 8.157, 6.111], [8.655, 4.036, 7.674], [6.038, 0.501, 6.557], [5.247, 9.133, 11.723], [9.465, 2.635, 5.68], [2.083, 4.921, 11.034], [4.958, 1.707, 6.431], [1.26, 6.576, 5.731], [10.224, 6.617, 6.296], [3.932, 9.381, 10.841], [4.466, 1.649, 16.234], [10.212, 1.142, 11.71], [6.408, 5.422, 12.707], [5.891, 5.716, 7.399], [1.317, 1.88, 8.699], [0.708, 3.971, 7.203], [5.462, 1.05, 9.339], [5.296, 8.565, 15.984], [0.189, 0.71, 8.858], [9.818, 6.382, 7.867], [3.029, 10.686, 14.096], [0.458, 9.828, 8.024], [9.933, 0.17, 5.732], [6.445, 1.263, 10.588], [9.016, 1.282, 6.448], [2.392, 3.728, 12.095], [6.062, 6.858, 6.225], [10.537, 0.287, 10.369], [9.345, 1.273, 8.069], [4.539, 5.926, 8.291], [3.608, 8.045, 9.986], [2.402, 7.455, 7.76], [9.211, 7.241, 12.21], [9.585, 5.311, 5.558], [8.505, 2.907, 15.484], [3.509, 5.664, 11.04], [4.741, 8.423, 7.812], [8.648, 0.667, 11.976], [1.908, 10.005, 13.14], [5.104, 2.772, 8.914], [7.255, 1.441, 11.983], [5.697, 9.625, 5.735], [1.774, 3.389, 8.268], [0.738, 5.732, 11.429], [5.662, 4.224, 6.799], [7.586, 3.959, 14.597], [3.788, 7.325, 8.567], [4.168, 0.255, 9.892], [4.953, 4.678, 24.276], [8.453, 9.93, 24.294], [6.703, 2.013, 23.18], [8.453, 0.898, 22.902], [3.177, 7.278, 21.019], [5.952, 9.895, 15.123], [6.704, 8.636, 24.664], [4.954, 3.424, 22.691], [8.457, 8.679, 22.709], [9.157, 1.765, 14.5], [4.622, 4.604, 19.691], [6.701, 5.825, 24.709], [6.7, 0.579, 24.716], [7.229, 3.067, 12.075], [6.322, 9.982, 20.311], [3.138, 6.169, 19.109], [5.017, 8.511, 20.536], [8.449, 8.143, 17.38], [6.964, 7.552, 21.085], [4.953, 0.897, 22.894], [8.0, 0.094, 14.984], [1.206, 3.353, 20.521], [4.952, 9.932, 24.291], [1.452, 0.898, 22.895], [1.453, 4.679, 24.282], [8.709, 6.408, 20.355], [4.955, 8.677, 22.708], [5.875, 2.527, 17.411], [8.451, 4.677, 24.28], [0.834, 9.923, 18.767], [3.203, 0.582, 24.712], [8.849, 0.845, 19.491], [6.703, 2.171, 21.126], [1.931, 4.568, 19.177], [3.204, 7.267, 23.189], [10.199, 3.386, 24.655], [10.099, 2.237, 21.148], [8.603, 9.985, 16.676], [6.316, 5.376, 18.74], [1.4, 8.6, 20.405], [10.206, 8.638, 24.665], [8.209, 9.686, 20.761], [10.415, 10.105, 20.975], [8.509, 8.876, 14.089], [8.454, 6.153, 22.896], [10.202, 2.016, 23.184], [5.005, 7.468, 14.788], [10.204, 7.269, 23.19], [3.205, 5.826, 24.709], [3.09, 6.034, 17.115], [7.197, 3.318, 18.708], [10.309, 7.331, 21.138], [3.045, 2.388, 21.056], [3.204, 3.386, 24.647], [1.448, 3.425, 22.698], [10.204, 0.581, 24.716], [3.203, 2.015, 23.178], [8.452, 3.426, 22.694], [5.573, 4.445, 17.02], [10.203, 5.826, 24.71], [1.454, 6.15, 22.895], [5.117, 7.051, 19.083], [1.453, 8.676, 22.708], [8.357, 3.145, 20.429], [1.453, 9.932, 24.29], [6.704, 7.268, 23.188], [6.702, 3.384, 24.649], [4.883, 2.883, 20.555], [7.251, 4.956, 20.554], [8.766, 8.443, 19.346], [4.954, 6.151, 22.891], [3.203, 8.638, 24.662], [0.677, 3.517, 13.759], [2.098, 4.014, 15.496], [2.997, 0.282, 18.014], [9.642, 3.699, 16.231], [1.47, 7.266, 18.936], [9.798, 7.364, 16.157], [4.741, 3.848, 11.558], [4.03, 5.082, 15.32], [0.733, 5.398, 16.888], [4.642, 2.91, 13.609], [6.588, 7.945, 16.768], [4.118, 9.132, 16.881], [4.747, 1.086, 14.382], [6.524, 0.845, 13.298], [10.323, 2.697, 11.635], [10.143, 7.589, 14.128], [4.752, 1.779, 18.877], [3.329, 9.566, 19.962], [0.531, 5.856, 14.379], [0.988, 1.837, 19.176], [6.535, 7.88, 13.021]]}, "run_times": ["melt and quench of 2 cells with the learned potential PET-MAD, 64 runs (165 atoms): 2,073 to 5,273 s each on 4 vCPUs (AMD EPYC, Intel Xeon).", "r²SCAN relaxation, 128 runs (165 atoms): 131 to 2,076 s each on 16 vCPUs (AMD EPYC, Intel Xeon).", "HSE06 single point, 4 runs (165 atoms): 405 to 463 s each on 16 vCPUs (AMD EPYC)."]}